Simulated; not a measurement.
{"formula": "Ba3Pt2Zn", "space_group": "Pnma", "property": "plasma frequency and Fermi velocity", "method": {"name": "r²SCAN", "program": "The DFT code and BoltzTraP2 26.3.1", "known_error": "In our tests on 28 metals, its plasma frequencies missed the measured ones by 13% in the median and were mostly too high, most of all in the magnets Fe and FeSn, at 1.7 and 2.6 times the measured."}, "notes": ["BoltzTraP2 interpolated the bands from 915 irreducible k-points. The sums over the Fermi surface are at 300 K, without spin–orbit coupling. The plasma frequency is Drude's, unscreened. All electrons are taken to have one mean free path λ, which isn't calculated. Correlations that make electrons heavier are left out."], "values": {"plasma_frequency_eV": 1.52, "rms_fermi_velocity_1e5_m_per_s": 2.41, "resistivity_times_mean_free_path_1e-16_ohm_m2": 56.7, "lowest_plasma_frequency_eV": 1.19, "highest_plasma_frequency_eV": 1.88, "resistivity_times_mean_free_path_along_best_axis_1e-16_ohm_m2": 40.2, "resistivity_times_mean_free_path_along_worst_axis_1e-16_ohm_m2": 82.5}, "structure": {"cell": {"a": 12.565, "b": 4.558, "c": 13.186}, "sites": [["Ba", "4c", 0.0682, 0.25, 0.1149], ["Ba", "4c", 0.1877, 0.25, 0.8038], ["Ba", "4c", 0.377, 0.25, 0.053], ["Pt", "4c", 0.307, 0.25, 0.4713], ["Pt", "4c", 0.4515, 0.25, 0.823], ["Zn", "4c", 0.1315, 0.25, 0.3631]], "relaxed_in": "r²SCAN", "starting_structure": "a calculated one from the Alexandria database"}, "ground_state": {"method": "r²SCAN", "program": "dft", "energy_above_hull_meV_per_atom": 26, "magnetic_order": "none"}, "notes_on_the_results": {"notes": ["The plasma frequency is 1.88 eV along b, 1.40 along a and 1.19 along c, with a root mean square of 1.52. On their own k-mesh, these sums have 0.48 states per eV and atom at the Fermi level.", "The resistivity times λ is 40.2 × 10⁻¹⁶ Ω m² along b, 62.8 along a and 82.5 along c, with a harmonic mean of 56.7."]}, "run_times": {"this_property": ["r²SCAN single point with band energies, 10 runs (24 atoms, 84 k-points): from 71 s (bands at 144 k-points) to 3.9 min (bands at 320 k-points) on 16 vCPUs, summing to 24 min.", "BoltzTraP2, band interpolation and Boltzmann transport, 5 runs (24 atoms): from 2 s (10 bands, 28 irreducible k-points) to 6 s (10 bands, 915 irreducible k-points) on 4 vCPUs (Intel Xeon), summing to 15 s.", "Together these used 6.3 vCPU-hours."]}}